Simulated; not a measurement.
{"formula": "Sr4Ga(CN2)N3", "space_group": "P2_1/c", "property": "relaxed structure and formation energy", "method": {"name": "r²SCAN", "program": "dft", "known_error": "On compounds other than oxides and halides in our tests, it missed measured formation enthalpies by 0.06 eV per atom and volumes by 1.6% on average. Its competing phases and elements may have used any of our builds. Put on one zero, their energies agreed within 0.13 meV per atom in nine of ten, but about one magnetic run in fifty ended in another state."}, "notes": ["A learned potential took the relaxation's first steps, and DFT finished it. No distortion of lower symmetry was looked for, except any that an order of spins or orbitals brings, so the crystal may be unstable against one.", "The hull is built from a list of measured and predicted phases of these elements, in the same method. Most of those were relaxed by a learned potential and then loosely by DFT, which in a few left the potential's cell as it was.", "A label such as Sr1 counts that element's sites, in the structure's order.", "Our list of phases has no other structure of this formula, so none was compared.", "The gap in r²SCAN is typically 20 to 30% too narrow, by our tests."], "structure": {"cell": {"a": 13.493, "b": 7.43, "c": 7.439, "beta": 97.99}, "sites": [["Sr", "4e", 0.0189, 0.2487, 0.4943], ["Sr", "4e", 0.1799, 0.5286, 0.7834], ["Sr", "4e", 0.3293, 0.1562, 0.6666], ["Sr", "4e", 0.3541, 0.6795, 0.5156], ["Ga", "4e", 0.1445, 0.5165, 0.2911], ["C", "4e", 0.4536, 0.0527, 0.2956], ["N", "4e", 0.0039, 0.5052, 0.2568], ["N", "4e", 0.2186, 0.6538, 0.1414], ["N", "4e", 0.2226, 0.1406, 0.9571], ["N", "4e", 0.3773, 0.0048, 0.3564], ["N", "4e", 0.4757, 0.6055, 0.2775]], "relaxed_in": "r²SCAN", "before_relaxation": {"source": "a measured one from the Crystallography Open Database", "space_group": "P2_1/c", "cell": {"a": 13.478, "b": 7.414, "c": 7.444, "beta": 98.23}, "sites": [["Sr", "4e", 0.0126, 0.2478, 0.4935], ["Sr", "4e", 0.1809, 0.52, 0.785], ["Sr", "4e", 0.3322, 0.1552, 0.6673], ["Sr", "4e", 0.3537, 0.6783, 0.5148], ["Ga", "4e", 0.1453, 0.5135, 0.2906], ["C", "4e", 0.4538, 0.0526, 0.2949], ["N", "4e", 0.0042, 0.5039, 0.2568], ["N", "4e", 0.2183, 0.6553, 0.1411], ["N", "4e", 0.2251, 0.1424, 0.9576], ["N", "4e", 0.379, 0.0032, 0.3576], ["N", "4e", 0.4764, 0.6056, 0.2803]]}}, "values": {"formation_energy_eV_per_atom": -0.882, "energy_above_hull_meV_per_atom": 0, "cohesive_energy_eV_per_atom": 4.66, "band_gap_eV": 1.91, "gap_is_direct": true, "least_direct_gap_eV": 1.91, "density_g_per_cm3": 4.52, "volume_Å3_per_atom": 16.79, "magnetic_order": "none", "dimensions_of_bonding": 3, "is_polar": false, "nearest_neighbours_Å": {"C–N": 1.23, "Ga–N": 1.88, "Sr–N": 2.47}, "neighbours": {"Sr1": "6 N (5 at 2.59 to 2.92 and 1 at 3.30 Å) and 4 Ga at 3.14 to 3.38 Å", "Sr2": "6 N at 2.47 to 3.18 Å [SrN₆ octahedron, uneven bonds, angles 73 to 107°]", "Sr3": "6 N at 2.48 to 2.92 Å and 1 C at 2.82 Å [1 more N at 3.15 Å]", "Sr4": "7 N at 2.50 to 3.12 Å and 1 C at 2.89 Å [1 more N at 3.34 Å]", "Ga": "3 N (1 at 1.88, 1 at 1.89 and 1 at 1.91 Å) [GaN₃ trigonal plane]", "C": "2 N at 1.23 Å (175° apart) and 2 Sr at 2.82 and 2.89 Å", "N1": "1 Ga at 1.88 Å and 5 Sr at 2.47 to 2.74 Å", "N2 and N3": "1 Ga at 1.89 to 1.91 Å and 6 Sr at 2.48 to 3.30 Å", "N4": "1 C at 1.23 Å and 5 Sr at 2.66 to 2.92 Å", "N5": "1 C at 1.23 Å and 3 Sr (1 at 2.63, 1 at 2.81 and 1 at 2.86 Å)"}, "shortest_distances_of_other_pairs_Å": {"Sr–Ga": 3.06, "Sr–Sr": 3.47}, "lowest_mixture_of_other_formulas": [{"formula": "Sr3GaN3", "space_group": "P6_3/m", "share_of_atoms": 0.636, "formation_energy_eV_per_atom": -0.805, "structure_is_from": "the Materials Project"}, {"formula": "SrCN2", "space_group": "Pnma", "share_of_atoms": 0.364, "formation_energy_eV_per_atom": -0.982, "structure_is_from": "the Materials Project"}], "energy_above_that_mixture_meV_per_atom": -12}, "measured": ["Measured at 150 K: a = 13.478 Å, b = 7.414 Å, c = 7.444 Å and β = 98.23° (Mallinson et al., Inorganic Chemistry, 2005; COD 4331773). The relaxed volume is 0.3% larger. In the measured cell, the relaxed fractional coordinates put every atom within 0.09 Å of its measured place.", "Measured on Sr4GaN3(CN2) (monoclinic): density 4.532 g/cm³ (150 K, calculated from X-ray cell).", "Measured: volume 16.73 Å³/atom (150 K, diffraction)."], "notes_on_the_results": {"notes": ["Through its 6 to 7 N, each Sr shares faces with 0 to 6 Sr, edges with 1 to 8 Sr and 0 to 2 Ga, and corners with 7 to 10 Sr and 1 to 5 Ga. Through its 3 N, Ga shares edges with 4 Sr, and corners with 9 Sr. That count leaves out C.", "The formation energy is relative to fcc Sr (ferromagnetic in r²SCAN, unlike the real metal; the moments lower that metal by about 8 meV per Sr atom), α-Ga, graphite and N₂ molecules.", "The relaxed crystal is itself among the listed phases, one from the Materials Project, and the Materials Project or the COD lists a sample in its space group.", "No moments survive from a start with parallel spins.", "The band gap is direct, at Γ. The valence bands are as high at the zone-boundary point k = (0.5, 0, 0), to within 0.01 eV. Here k is in the reciprocal axes of the conventional cell."]}, "run_times": {"relaxation_and_ground_state": ["The learned potential PET-MAD, first guess at the structure, which DFT may not use (44 atoms): 11 s on 4 vCPUs (AMD EPYC).", "r²SCAN single point, 2 runs (44 atoms): 14 s (12 k-points, spin-polarised) and 20 s (60 k-points) on 16 vCPUs (AMD EPYC).", "r²SCAN relaxation (44 atoms, 12 k-points, 7 steps): 21 s on 16 vCPUs (AMD EPYC).", "r²SCAN single point with band energies, 2 runs (44 atoms, 12 k-points): 15 s (bands at 11 k-points) and 27 s (bands at 42 k-points) on 16 vCPUs (AMD EPYC).", "Together these used 27 vCPU-minutes."]}}